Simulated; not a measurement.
{"formula": "LaGaO3", "space_group": "Pnma", "property": "point defect", "of": {"defect": "Ga on La's site"}, "method": {"name": "r²SCAN supercell at one k-point, searched from several starting structures in PBEsol, relaxed in VASP, given its energies by single points in our DFT code, corrected for its size, and set against HSE06's band edges", "program": "VASP 6.6.1 for the supercells' structures, with our DFT code for their energies, our DFT code for the band edges and the permittivity, and pydefect 0.10.1 for the correction", "known_error": "This sort of defect wasn't checked systematically, but donors' levels deeper than 0.1 eV were 0.4 eV from measured ones on average, and anion vacancies' 0.6 eV; formation energies were 0.5 eV off for Schottky and Frenkel pairs, nearly all in halides, and a like calculation of neutral oxygen vacancies was 0.8 eV off. All those tests but the oxygen vacancies' had VASP's energies for the supercells, and not our DFT code's. The cells weren't relaxed again in our DFT code, which would usually change the energies only slightly. A capture's relaxation and emission peak are more sensitive to that."}, "notes": ["Charges from +2 to −2 were calculated, in a supercell of 80 atoms whose images lie 11.0 Å apart. There, at one mean-value k-point, away from Γ, VASP relaxed 16 defect structures with PBEsol, and then, with r²SCAN, the best at each charge that the defect held. A relaxation stops, often at its first step in the second functional, once it is predicted to gain under 4 meV more in the first or 8 meV in the second, and that gain is counted. One that runs out of steps may have up to 50 meV left. The size correction (after Kumagai and Oba) uses a static permittivity of 25 to 31 by axis.", "The remaining notes are on the crystal's structure and ground state.", "The gap in r²SCAN is typically 20 to 30% too narrow, by our tests."], "caution": "Some of these results are doubtful; see the notes after them.", "structure": {"cell": {"a": 5.501, "b": 7.782, "c": 5.523}, "sites": [["La", "4c", 0.0203, 0.25, 0.4947], ["Ga", "4a", 0, 0, 0], ["O", "4c", -0.0086, 0.25, 0.9307], ["O", "8d", 0.2262, 0.5371, 0.7267]], "relaxed_in": "r²SCAN", "starting_structure": "a measured one from the Crystallography Open Database"}, "values": {"host_band_gap_eV": 5.42, "stable_charges": [2, 0, -2], "transition_levels": [{"charges": "+2/0", "above_valence_band_eV": 0.78, "below_conduction_band_eV": 4.63}, {"charges": "0/-2", "above_valence_band_eV": 3.68, "below_conduction_band_eV": 1.74}], "formation_energy_with_fermi_level_at_valence_band_top_eV": {"+2": null, "0": 2.08, "-1": 5.96, "-2": 9.44}, "formation_energy_with_fermi_level_in_mid_gap_eV": 2.08, "growth_for_these_energies": {"favours_the_defect": "most", "chemical_potentials_from_elements_at_0_K_eV": {"Ga": -0.16, "La": -4.54}, "in_equilibrium_with": ["solid La₃Ga₅O₁₂ from the Materials Project"]}, "opposite_growth": {"chemical_potentials_from_elements_at_0_K_eV": {"Ga": 0.0, "La": -3.82}, "in_equilibrium_with": ["solid La₄Ga₂O₉ from the Materials Project"], "adds_to_formation_energy_eV": 0.56}, "capture_of_a_carrier": {"charge_before": -2, "captures": "hole", "zero_phonon_line_eV": 3.47, "relaxation_energy_eV": 1.6, "mean_phonon_energy_meV": 36, "huang_rhys_factor": 44.4, "classical_barrier_to_nonradiative_capture_eV": 0.55, "emission_peak_if_radiative_eV": 1.88, "emission_width_at_300_K_eV": 0.73}}, "ground_state": {"method": "r²SCAN", "program": "our DFT code", "energy_above_hull_meV_per_atom": 0, "magnetic_order": "none"}, "notes_on_the_results": {"notes": ["Aligned by the mean electrostatic potential, HSE06's valence-band top lies 0.76 eV below r²SCAN's, and its conduction-band bottom 0.27 eV above r²SCAN's, whose gap is 4.38 eV with the supercell's settings. Unless it is said below, a deep level stays put while those edges move, so its depth changes by that edge's shift.", "The formation energies and levels are from single points in our DFT code with r²SCAN, at the same k-point, on the structures that VASP relaxed: the perfect cell's and the defect's at charges of +2, 0, −1 and −2, and also as the trapped hole distorts it. The elements' energies are our DFT code's too, as the chemical potentials are. The structures, the spins, the orbitals that decide which states count and the relaxation that follows a capture are VASP's. So are r²SCAN's own gap and band edges above, and the energy by which the perfect crystal traps a carrier, which therefore compares only roughly with the energies here.", "The level (+2/0) takes more than one electron at once (negative U), and there the charge +1 lies 0.15 eV higher with its hole self-trapped (and its self-interaction taken out). The level (0/−2) takes more than one electron at once (negative U), and there the charge −1 lies 0.20 eV higher.", "At a charge of 0, it has 7 O at 1.93 to 2.95 Å, where La had 9 O at 2.41 to 2.94 Å (of which 2 O are now 3.10 Å away), and one O atom has moved 0.7 Å towards the defect's site. At a charge of +2, it has 7 O at 1.99 to 2.81 Å, where La had 9 O at 2.41 to 2.94 Å (of which 3 O are now 3.15 to 3.38 Å away), and lies 0.7 Å off the site, and one O atom has moved 1.4 Å towards the defect's site. At a charge of −2, it has 4 O at 2.36 to 2.80 Å, where La had 9 O at 2.41 to 2.94 Å (of which 5 O are now 2.90 to 3.07 Å away), and lies 0.3 Å off the site.", "At a charge of −2 the defect can capture a hole from the valence-band top, which frees 3.47 eV. The atoms then move, by 5.1 amu^½ Å in mass-weighted distance, and give 1.60 eV to phonons, so the emission peaks at 1.88 eV. Of that relaxation, 0.36 eV is the correction for the cell's size, mostly for the ions' polarisation beyond it. The motion and its forces are only those within the cell. By the forces that set off that motion, the phonons' mean energy is 36 meV, and so the Huang–Rhys factor is 44. That makes the band 0.57 eV wide at half its height in the cold, and 0.73 eV at 300 K. The two states' parabolas cross 0.55 eV up, which is the classical barrier to capture without light. Any error in HSE06's gap passes into these energies. This capture is at the level (−1/−2), 3.47 eV above the valence-band top and 1.94 eV below the conduction-band bottom. That isn't among the levels above, since the state at a charge of −1 misses being stable by 0.20 eV where it comes nearest. In that state, with one unpaired electron and 50% of the atoms' spin on one Ga, it has 4 O at 2.08 to 2.19 Å, where La had 9 O at 2.41 to 2.94 Å (of which 5 O are now 3.21 to 3.47 Å away), and lies 0.7 Å off the site. Stiff modes rule the phonons' mean energy, so the Huang–Rhys factor is a lower bound. The hole is taken from its band's edge, though by this method it first traps itself in this crystal, by 0.43 eV, which would lower the zero-phonon line by as much. In our tests in GaN, this method's emission peaks were 0.15 to 0.9 eV too low.", "With the Fermi level at the valence-band top, the formation energy is 1.45 eV at a charge of +1. By these runs that charge is never stable.", "O₂ is taken as no richer than at 1000 K and 1 bar, and all else is at 0 K. With the Fermi level less than 0.70 eV below the conduction-band bottom its energy is below zero, so it would form until it had pushed the Fermi level back.", "By this method, but for the move of the valence-band top to HSE06's, the last hole at a charge of +2 is bound hardly more deeply, if at all, than one that traps itself in the perfect crystal, which gains 0.43 eV with its self-interaction avoided. So it may belong or pass to the host, and that charge may not be stable. An electron that might trap itself beside it wasn't sought. Places off the site weren't searched at a charge of 0, and so small an ion may lie lower at one. This Ga has no valence electron left to give once the defect's charge is 0, so at +2 the further holes are on the host's atoms, some of which may have formed a new bond. Only the nearest neighbours are listed, so longer bonds may be left out. HSE06 often makes so wide a gap too narrow, by a few tenths of an eV or, in the widest, by over 2 eV, so levels may lie further from one edge or both than is given, and one just inside the true gap may be missed. The edges' error also passes into the formation energies of charged states, and of those with a shallow or localised carrier.", "With two or more holes, this defect may have a lower structure than the search found, since the atoms around it can then bond or move in more ways than were tried. So the values that this is likeliest to change aren't given, and the others are for the structures that were found."]}, "run_times": {"this_property": ["Our DFT code, r²SCAN single point, 7 runs: from 8 s (20 atoms, 36 k-points) to 83 s (80 atoms, 1 k-point, spin-polarised, charged cell) on 4 vCPUs, summing to 4.3 min.", "Our DFT code, HSE06 single point with band energies (20 atoms, 24 k-points, bands at 4 k-points): 86 s on 16 vCPUs (AMD EPYC).", "Our DFT code, r²SCAN single point with band energies, 2 runs (20 atoms, 72 k-points): 15 s (bands at 4 k-points) and 24 s (bands at 14 k-points) on 4 vCPUs.", "Our DFT code, r²SCAN DFPT Γ-point phonons, permittivity and Born charges with their ground state (20 atoms, 36 k-points, further k-points of its own for the field's response): 46 s on 16 vCPUs (AMD EPYC).", "pydefect, finite-size charge corrections, 28 runs: 2 to 5 s each on 4 vCPUs, summing to 71 s.", "Its runs, timed or not, include those on the perfect crystal, and any on an element, but not those behind its hull of competing phases."]}}